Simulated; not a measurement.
{"formula": "CaPtCuSi2", "space_group": "I-4m2", "property": "surface energy and work function", "of": {"face": "(1 0 1)", "terminations": ["Ca, with Pt at 0.95 Å beneath it as cut", "Cu, with Si at 0.49 Å beneath it as cut"]}, "method": {"name": "r²SCAN on a slab", "program": "dft", "known_error": "In our r²SCAN tests, work functions were 0.2 eV too low on average and up to 0.7 (37 faces of 16 crystals), and five elements' mean surface energies within 21% of measurement; compounds' are untested."}, "notes": ["The surface stress is rough: in our test on one face of a metal, it went from 0.8 to 1.9 N/m with the mesh and the thickness.", "The cut breaks 18.2 Ca–Si (3.15 Å), 13.6 Ca–Cu (3.21 Å), 9.1 Pt–Cu (2.91 Å), 4.5 Ca–Pt (3.21 Å), 4.5 Cu–Si (2.42 Å) and 4.5 Pt–Si (2.42 Å) bonds per nm², for the two new faces together.", "The slab's two sides differ, so its energy and stress are their means, and any pair of numbers is in the order of the terminations.", "The slab is bare and stoichiometric. A learned potential (PET-OMat) chose its cut and starting positions, from which r²SCAN relaxed it, with its middle held. A reconstruction may have been missed, and no other thickness was tried.", "The values leave out spin–orbit coupling."], "structure": {"cell": {"a": 4.116, "c": 9.878}, "sites": [["Ca", "2a", 0, 0, 0], ["Pt", "2c", 0, 0.5, 0.25], ["Cu", "2d", 0, 0.5, 0.75], ["Si", "4e", 0, 0, 0.379]], "relaxed_in": "r²SCAN", "starting_structure": "a calculated one from the Alexandria database", "slab": {"atoms": 20, "thickness_A": 15.2, "surface_cell": {"a": 4.12, "b": 5.73, "gamma": 111.0}}}, "values": {"mean_surface_energy_J_per_m2": 1.22, "work_function_eV": [2.22, 4.9], "mean_tensile_surface_stress_averaged_over_directions_N_per_m": 0.7, "outer_atoms_move_out_from_slab_middle_A": [{"Ca": -0.17}, {"Cu": -0.38}]}, "ground_state": {"method": "r²SCAN", "program": "dft", "energy_above_hull_meV_per_atom": 13, "magnetic_order": "none"}, "notes_on_the_results": {"notes": ["Another cut of this face gives 1.23 J/m², as the mean of its two sides."]}, "run_times": {"this_property": ["The learned potential PET-OMat, first guess at the structure, which DFT may not use (5 atoms): 26 s on 4 vCPUs (AMD EPYC).", "The learned potential PET-OMat, screening and relaxations of candidate slabs, 3 runs (at most 112 atoms): from 37 s (1 face) to 3.8 min (13 faces) on 16 vCPUs (AMD EPYC), summing to 5.1 min.", "r²SCAN relaxation in a fixed cell, 6 runs (cell with vacuum): from 29 s (20 atoms, 81 k-points, 5 steps) to 3.3 min (40 atoms, 35 k-points, 6 steps) on 16 vCPUs, summing to 7.7 min.", "r²SCAN single point, 9 runs: from 28 s (15 atoms, 196 k-points, cell with vacuum) to 4.0 min (40 atoms, 70 k-points, cell with vacuum) on 16 vCPUs, summing to 12 min.", "r²SCAN single point, 3 runs (5 atoms): from 26 s (14×14×14 k-mesh) to 2.3 min (2,548 k-points) on 4 vCPUs (Intel Xeon), summing to 4.2 min.", "Together these used 6.8 vCPU-hours.", "These runs were for 6 cuts of its faces together."]}}